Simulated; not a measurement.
{"formula": "BaCa2LaCo", "space_group": "P4/mmm", "property": "plasma frequency and Fermi velocity", "method": {"name": "r²SCAN", "program": "The DFT code and BoltzTraP2 26.3.1", "known_error": "In our tests on 28 metals, its plasma frequencies missed the measured ones by 13% in the median and were mostly too high, most of all in the magnets Fe and FeSn, at 1.7 and 2.6 times the measured."}, "notes": ["BoltzTraP2 interpolated the bands from 390 irreducible k-points. The sums over the Fermi surface are at 300 K, without spin–orbit coupling. The plasma frequency is Drude's, unscreened. All electrons are taken to have one mean free path λ, which isn't calculated. Correlations that make electrons heavier are left out.", "These are the figures of the magnetic order that is given, and can change much with that order.", "The remaining notes are on the crystal's structure and ground state.", "r²SCAN puts the magnetic metals Cr, Fe and Co too low in energy beside many of their compounds, so one that has been made can seem unstable, most of all where that element is among its competing phases.", "r²SCAN can give a metal moments that are too large, or that the real one lacks, and can choose the wrong order."], "caution": "The crystal's structure or ground state is in some doubt; see the notes after the results.", "structure": {"cell": {"a": 5.95, "c": 5.264}, "sites": [["Ba", "1a", 0, 0, 0], ["Ca", "2e", 0, 0.5, 0.5], ["La", "1c", 0.5, 0.5, 0], ["Co", "1d", 0.5, 0.5, 0.5]], "relaxed_in": "r²SCAN", "starting_structure": "a calculated one from the Alexandria database"}, "values": {"plasma_frequency_eV": 1.82, "rms_fermi_velocity_1e5_m_per_s": 2.94, "resistivity_times_mean_free_path_1e-16_ohm_m2": 45.7, "lowest_plasma_frequency_eV": 1.07, "highest_plasma_frequency_eV": 2.09, "resistivity_times_mean_free_path_along_best_axis_1e-16_ohm_m2": 35.1, "resistivity_times_mean_free_path_along_worst_axis_1e-16_ohm_m2": 115, "spin_polarisation_of_current_percent": -33}, "ground_state": {"method": "r²SCAN", "program": "dft", "energy_above_hull_meV_per_atom": 121, "magnetic_order": "ferrimagnetic", "kind_of_order_is_decided_in_this_method": false}, "notes_on_the_results": {"notes": ["The plasma frequency is 2.09 eV in the ab plane and 1.07 along c, with a root mean square of 1.82.", "The resistivity times λ is 35.1 × 10⁻¹⁶ Ω m² in the ab plane and 115 along c, with a harmonic mean of 45.7.", "The mean plasma frequency is 1.05 eV for the majority spin and 1.48 eV for the minority spin, which add in squares. In these sums the two spins have 0.21 and 0.33 states per eV and atom, with root-mean-square velocities of 2.72 and 3.07 × 10⁵ m/s. With one relaxation time, the current's spin polarisation is 33%, in favour of the minority spin.", "The remaining notes are on the crystal's structure and ground state.", "The magnetic order is undecided, since the lowest states are too close to rank with confidence.", "In its magnetic order, a distortion shifts atoms by up to 0.02 Å, which is averaged out in the structure that is given."]}, "run_times": {"this_property": ["r²SCAN single point with band energies, 7 runs (10 atoms, 256 k-points, spin-polarised): from 25 s (bands at 30 k-points) to 70 s (bands at 320 k-points) on 16 vCPUs (AMD EPYC), summing to 5.3 min.", "BoltzTraP2, band interpolation and Boltzmann transport, 4 runs (10 atoms): from 4 s (17 bands, 30 irreducible k-points) to 4 s (18 bands, 390 irreducible k-points) on 4 vCPUs (AMD EPYC), summing to 16 s.", "Together these used 85 vCPU-minutes."]}}